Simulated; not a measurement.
{"step": "Ir(CH2CHCH)(CO)3* → Ir(CO)3* + CH2CHCH*", "face": "IrAl(110)", "about": "Part of a network of reactions for the thermal atomic layer deposition of IrAl on itself. The slab was cut from the crystal at rev-vdW-DF2's lattice (a = 3.006 Å), and is 6.5 Å thick, with its lowest 50% of atoms held and Al and Ir outermost. In rev-vdW-DF2 it had the lowest surface energy, by only 1 to 3%, of 8 endings of 5 low-index faces that aren't polar, each in its smallest cell, at chemical potentials midway between those of the film's equilibria with its two neighbouring solids. In rev-vdW-DF2's tests of this slab with Cl, CO and an adatom, a finer k-mesh than the energies' moved an energy of adsorption by up to 0.04 eV (2.2%), a wider cell (where the site was the same) by 0.02 eV (1.0%), and more held layers by 0.08 eV (4.1%), where the percentages are of those energies' mean size.", "method": "Plane-wave PAW DFT in our DFT code. rev-vdW-DF2 made the structures and vibrations, from starts that learned potentials proposed, and r²SCAN+rVV10, optB88-vdW and RPBE are single points on those structures. optB88-vdW is close kin to rev-vdW-DF2, so their agreement shows little, and RPBE has no dispersion, so it binds large fragments too weakly. A star marks what is adsorbed. Each fragment is alone in its cell on a clean face, where a film that grows is crowded and rough. Energies are electronic, with no zero-point energy unless they say so. The slab is Al56Ir56, with its lowest 56 atoms held, in a cell of 1.79 nm² by 25 Å, with a dipole correction. Its k-mesh is 2×2 shifted for structures and 2×2 shifted for energies, which are extrapolated from a Gaussian smearing of 0.2 eV. Each energy had a search for lower electronic states. rev-vdW-DF2's also tested for a magnet, and the other methods have spin only where it found one. Wavenumbers are with the slab held still, so by the reduced mass the stretch of a bond to one of its atoms is too low, by up to about half where that atom is much the lighter. Reactants and products are each at their lowest found, and apart, from runs that aren't among those timed here. Atoms count as bonded within 1.22 times the sum of their covalent radii plus 0.1 Å, and hollows of different stacking aren't told apart.", "search": "The learned potential PET-MAD began 32 scans, and refined the lowest, which it also tried at 24 other places. Another learned potential climbed from 32 copies of the lowest tops. DFT tried 1 of the lowest paths, and a lower one may exist. Moves between sites and conformers are taken to be faster than the step. One calculator jumped between all these structures, which is the likely cause of any warning on its trajectory's energy.", "known_errors": ["Against 15 barriers of small molecules on Ru, Rh, Ir and NiAl, derived from measurements (three are those of functionals that match molecular beams, one of them RPBE), the mean absolute error was 0.41 eV (46% of the mean size) in rev-vdW-DF2, 0.50 (55%) in r²SCAN+rVV10, 0.35 (39%) in optB88-vdW and 0.16 (18%) in RPBE. On average rev-vdW-DF2 put the 7 from the gas 0.56 eV (77%) too low, the 5 splittings on the surface 0.29 eV (31%) too low and the 3 recombinations 0.28 eV (22%) too high. In rev-vdW-DF2, 29 differences between them of over 0.2 eV (0.87 on average) were 58% off, and 86% had the right sign. So rev-vdW-DF2 missed our pass mark (0.2 eV and 25%, with differences under 50% off and 85% right in sign). RPBE met it. Trends between faces are barely tested. No measured case had a halogen, a precursor or a large ligand, or was on Mo or a silicide.", "In all 26 whole reactions that were checked against tabulated enthalpies (of metal halides, carbonyls and RuO₄), all four methods put the way from the gaseous precursor to the film too far uphill, by a mean 1.6 to 1.9 eV a molecule (47% to 57% of the mean size). Their spread doesn't show this error, and how it's shared among the steps is unknown.", "A random 162 steps were searched again on PET-MAD alone, about three times as hard and from another seed. In rev-vdW-DF2 its top was over 0.1 eV lower (about 14% of a typical barrier) in 24, and that much higher in 11. Only 10 of the lower ones were converged saddles that lead to the products, and those were at most 0.5 eV lower.", "As a test of the program alone, VASP made r²SCAN+rVV10 single points on the same structures for 1099 steps of smaller fragments without spin. Its barriers differed from our DFT code's by a mean 0.004 eV (0.6% of their mean size), and by at most 0.03."], "outcome": "The top is a saddle that was converged on DFT's forces, with a negative curvature along its mode. DFT relaxations from its two sides gave the structures before and after it. Those could stop at 0.05 eV/Å, so either may be a shelf and no true minimum.", "top_above_the_reactants_eV": {"rev-vdW-DF2": 0.34, "r²SCAN+rVV10": 0.35, "optB88-vdW": 0.32, "RPBE": 0.4, "range": "0.08 eV, 23% of their mean size (0.03 eV without RPBE)"}, "reaction_energy_eV": {"rev-vdW-DF2": -0.29, "r²SCAN+rVV10": -0.29, "optB88-vdW": -0.34, "RPBE": -0.47, "range": "0.18 eV, 52% of their mean size (0.05 eV without RPBE)", "signs": "agree"}, "rates": {"about": "By transition-state theory, at kT/h over the highest in free energy of the top and the two sides, with no tunnelling, diffusion or count of equivalent paths. Where two fragments meet, a constant is per site, and is to be multiplied by both coverages. The adsorbate's atoms vibrate harmonically on a rigid slab, with imaginary modes and those under 50 cm⁻¹ raised to that, which understates the entropy of what is loosely bound.", "°C": [200, 300, 400], "forward": {"rev-vdW-DF2_zero_point_change_to_the_top_eV": 0.0, "rev-vdW-DF2_prefactor_over_the_top_at_300_°C_per_s": "5.8e+11", "log10_rate_constant_per_s": {"rev-vdW-DF2": [8.1, 8.8, 9.2], "r²SCAN+rVV10": [8.1, 8.8, 9.2], "optB88-vdW": [8.4, 8.9, 9.4], "RPBE": [7.6, 8.3, 8.8], "range": [0.8, 0.6, 0.6], "range_without_RPBE": [0.3, 0.1, 0.2]}}, "backward": {"rev-vdW-DF2_zero_point_change_to_the_top_eV": 0.01, "rev-vdW-DF2_prefactor_over_the_top_at_300_°C_per_s": "2.2e+11", "log10_rate_constant_per_s": {"rev-vdW-DF2": [4.5, 5.7, 6.5], "r²SCAN+rVV10": [4.5, 5.6, 6.4], "optB88-vdW": [4.2, 5.4, 6.3], "RPBE": [2.1, 3.7, 4.8], "range": [2.4, 2.0, 1.7], "range_without_RPBE": [0.3, 0.3, 0.2]}}}, "in_rev-vdW-DF2": {"apart": {"Ir(CH2CHCH)(CO)3*": "Ir to 1 Al and 2 Ir; C to 1 Al and 1 Ir; C to 1 Ir (×4)", "Ir(CO)3*": "Ir to 2 Al and 2 Ir; C to 1 Ir (×2)", "CH2CHCH*": "C to 1 Al and 1 Ir; C to 1 Al; C to 1 Ir"}, "along_the_path": {"before": {"eV_against_the_top_on_the_structures_mesh": -0.35, "parting_Ir1–C2_Å": 2.38, "bonded": "Ir to 1 Al and 2 Ir; C to 1 Al and 1 Ir (×2); C to 1 Ir (×3); O to 1 Al"}, "top": {"eV_against_the_top_on_the_structures_mesh": 0.0, "parting_Ir1–C2_Å": 3.44, "bonded": "Ir to 2 Al and 2 Ir; C to 1 Al and 1 Ir (×2); C to 1 Ir (×3); O to 1 Al"}, "after": {"eV_against_the_top_on_the_structures_mesh": -0.06, "parting_Ir1–C2_Å": 3.85, "bonded": "Ir to 1 Al and 2 Ir; C to 1 Al and 1 Ir (×2); C to 1 Ir (×3); O to 1 Al"}}, "at_the_top": {"bonds_to_the_slab_Å": {"Ir1–Ir(s)": [2.68, 2.7], "Ir1–Al(s)": [2.79, 2.91], "C2–Al(s)": [2.0], "C2–Ir(s)": [2.23], "C4–Ir(s)": [2.31], "C6–Ir(s)": [2.18], "C9–Ir(s)": [2.06], "C13–Ir(s)": [2.05], "C13–Al(s)": [2.41], "O14–Al(s)": [2.02]}, "own_bonds_Å": {"C2–C4": 1.42, "C4–C6": 1.49, "Ir1–C9": 2.07, "C9–O10": 1.19, "Ir1–C11": 1.87, "C11–O12": 1.15, "Ir1–C13": 1.94, "C13–O14": 1.24}, "bader_charge_e": -2.0, "bader_charges_e": {"Ir1": 0.08, "C2": -0.73, "C4": -0.08, "C6": -0.14, "C9": 0.74, "O10": -1.1, "C11": 0.96, "O12": -1.09, "C13": 0.55, "O14": -1.25}, "work_function_eV": {"clean": 5.18, "with_it": 5.3}, "d_band_centre_of_the_bonded_atoms_when_clean_eV": -1.7, "largest_move_of_a_slab_atom_Å": 0.24, "wavenumbers_cm-1": "10i 46 62 77 99 120 126 145 165 204 286 291 383 393 396 420 428 445 461 475 481 503 549 564 627 698 832 894 924 1032 1057 1131 1224 1358 1416 1508 1757 2018 2941 2948 2986 2996", "structure_Å": "Ir1 0.00 0.00 2.01; C2 2.74 -2.04 1.60; H3 3.24 -1.22 2.15; C4 3.09 -3.36 2.01; H5 3.92 -3.51 2.70; C6 2.06 -4.44 1.93; H7 2.43 -5.39 2.34; H8 1.15 -4.16 2.49; C9 1.60 1.30 1.91; O10 2.24 2.01 2.61; C11 -0.10 0.17 3.87; O12 -0.16 0.26 5.02; C13 -1.83 -0.57 1.70; O14 -3.00 -0.41 2.08; Al(s) 1.31 -1.87 0.21; Al(s) -1.08 1.64 0.03; Ir(s) 1.49 0.83 -0.09; Ir(s) -1.14 -1.12 -0.15; Ir(s) 3.86 -2.89 -0.12; Ir(s) 1.43 -4.53 -0.16; Al(s) -3.66 -0.16 0.19"}}, "notes": ["Whatever has over nine atoms other than H is in a wider cell than the rest. Each energy is taken against its own cell's clean slab."], "run_times": ["a search for a fragment's poses with the learned potential PET-MAD (126 atoms): 926 s on 16 vCPUs (AMD EPYC).", "a search for a step's saddles with the learned potential PET-MAD (126 atoms): 1,763 s on 16 vCPUs (AMD EPYC).", "rev-vdW-DF2 search for a saddle and its ends in our DFT code, with the learned potential PET-MAD choosing the steps, 4 runs (126 atoms): 386 to 3,781 s each on 16 vCPUs (AMD EPYC, Intel Xeon).", "rev-vdW-DF2 relaxation of a slab in our DFT code (112 atoms): 81 s on 16 vCPUs (AMD EPYC).", "rev-vdW-DF2 single point on a slab in our DFT code, with a search for lower electronic states, 3 runs (112 to 126 atoms): 57 to 543 s each on 16 vCPUs (AMD EPYC, Intel Xeon).", "r²SCAN+rVV10 single point on a slab in our DFT code, with a search for lower electronic states, 2 runs (112 to 126 atoms): 216 to 245 s each on 16 vCPUs (AMD EPYC).", "optB88-vdW single point on a slab in our DFT code, with a search for lower electronic states, 2 runs (112 to 126 atoms): 75 to 177 s each on 16 vCPUs (AMD EPYC, Intel Xeon).", "RPBE single point on a slab in our DFT code, with a search for lower electronic states, 2 runs (112 to 126 atoms): 50 to 56 s each on 16 vCPUs (AMD EPYC).", "searches for saddles and their ends with a learned potential, and not DFT (126 atoms): 13 s on one shared H100.", "rev-vdW-DF2 force constants of an adsorbate by finite differences in our DFT code, 3 runs (126 atoms): 662 to 1,356 s each on 16 vCPUs (AMD EPYC, Intel Xeon)."]}